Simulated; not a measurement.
{"formula": "Cs2CeIn2As4", "space_group": "C2/m", "property": "relaxed structure and formation energy", "method": {"name": "r²SCAN+rVV10", "program": "dft", "known_error": "On compounds with a large volume per atom in our tests, it missed measured formation enthalpies by 0.06 eV per atom and volumes by 1.7% on average. Its competing phases and elements may have used any of our builds. Put on one zero, their energies agreed within 0.13 meV per atom in nine of ten, but about one magnetic run in fifty ended in another state."}, "notes": ["A learned potential took the relaxation's first steps, and DFT finished it. No distortion of lower symmetry was looked for, except any that an order of spins or orbitals brings, so the crystal may be unstable against one.", "The hull is built from a list of measured and predicted phases of these elements, in the same method. Most of those were relaxed by a learned potential and then loosely by DFT, which in a few left the potential's cell as it was.", "A label such as As1 counts that element's sites, in the structure's order.", "The formation energy is relative to bcc Cs, fcc Ce, fcc In and grey As.", "Our list of phases has no other structure of this formula, so none was compared.", "r²SCAN leaves the 4f electron of trivalent Ce at the Fermi level, which can make an insulator a metal. A partly filled 4f shell has several states in r²SCAN, and a calculation can end in one that is up to 0.1 eV per atom above the lowest."], "caution": "Some of these results are doubtful; see the notes after them.", "structure": {"cell": {"a": 16.13, "b": 4.332, "c": 8.568, "beta": 107.11}, "sites": [["Cs", "4i", 0.1298, 0, 0.553], ["Ce", "2a", 0, 0, 0], ["In", "4i", 0.3328, 0, 0.0296], ["As", "4i", 0.1989, 0, 0.1681], ["As", "4i", 0.4907, 0, 0.2242]], "relaxed_in": "r²SCAN+rVV10", "before_relaxation": {"source": "a calculated one from the Alexandria database", "space_group": "C2/m", "cell": {"a": 16.28, "b": 4.397, "c": 8.721, "beta": 106.87}, "sites": [["Cs", "4i", 0.1294, 0, 0.555], ["Ce", "2a", 0, 0, 0], ["In", "4i", 0.3336, 0, 0.0295], ["As", "4i", 0.1979, 0, 0.1666], ["As", "4i", 0.492, 0, 0.2223]]}}, "values": {"formation_energy_eV_per_atom": -0.81, "energy_above_hull_meV_per_atom": 5, "cohesive_energy_eV_per_atom": 3.41, "band_gap_eV": 0.63, "gap_is_direct": false, "least_direct_gap_eV": 0.69, "density_g_per_cm3": 5.43, "volume_Å3_per_atom": 31.79, "magnetic_order": "none", "dimensions_of_bonding": 3, "is_polar": false, "nearest_neighbours_Å": {"In–As": 2.6, "Ce–As": 2.93, "Cs–As": 3.73}, "neighbours": {"Cs": "7 As (2 at 3.73, 2 at 3.76 and 3 at 3.78 Å)", "Ce": "6 As (4 at 2.93 and 2 at 3.11 Å) and 4 In at 3.53 Å [CeAs₆ octahedron, angles 85 to 95°]", "In": "4 As (1 at 2.60, 2 at 2.70 and 1 at 2.75 Å), 2 In at 3.36 Å and 2 Ce at 3.53 Å [InAs₄ tetrahedron, angles 104 to 118°]", "As1": "3 In (2 at 2.70 and 1 at 2.75 Å), 1 Ce at 3.11 Å and 3 Cs (2 at 3.76 and 1 at 3.78 Å)", "As2": "1 In at 2.60 Å, 2 Ce at 2.93 Å and 4 Cs (2 at 3.73 and 2 at 3.78 Å)"}, "lowest_mixture_of_other_formulas": [{"formula": "Cs3In2As3", "space_group": "Cmce", "share_of_atoms": 0.508, "formation_energy_eV_per_atom": -0.626, "structure_is_by_analogy": true}, {"formula": "CeAs", "space_group": "Fm-3m", "share_of_atoms": 0.222, "formation_energy_eV_per_atom": -1.717, "structure_is_from": "the Materials Project"}, {"formula": "InAs", "space_group": "F-43m", "share_of_atoms": 0.191, "formation_energy_eV_per_atom": -0.36, "structure_is_from": "the Materials Project"}, {"formula": "Cs2As3", "space_group": "Fmmm", "share_of_atoms": 0.079, "formation_energy_eV_per_atom": -0.591, "structure_is_from": "the Materials Project"}], "energy_above_that_mixture_meV_per_atom": 5}, "notes_on_the_results": {"notes": ["With a gap as narrow as this crystal's, r²SCAN+rVV10 can put the wrong valley lowest, as it does in Ge.", "Through its 6 As, Ce shares edges with 2 Ce and 4 In, and corners with 2 In. Through its 4 As, In shares edges with 2 Ce and 2 In, and corners with 1 Ce and 2 In (In–As–In 106°). That count leaves out Cs.", "The relaxed crystal is itself among the listed phases, one from Alexandria.", "No moments survive from a start with parallel spins.", "The band gap is indirect, from a point near k = (0, 0.21, 0) to a point near k = (0.33, 0, −0.15). The least direct gap lies at Γ. Here k is in the reciprocal axes of the conventional cell.", "At its size, the gap in r²SCAN+rVV10 is typically 20 to 40% too narrow, by our tests, and can be under half the real one.", "Its Ce comes out tetravalent, with no moment, which is doubtful in a compound without N, O, F or Cl: in our tests Ce was trivalent in all 30 such compounds that had a gap and a measured structure, though most of their formulas ask for that. So the real crystal, if it exists, may have moments on Ce, and then a narrower gap or none, whatever the method's usual error."]}, "run_times": {"relaxation_and_ground_state": ["The learned potential PET-MAD, first guess at the structure, which DFT may not use (9 atoms): 10 s on 4 vCPUs (Intel Xeon).", "r²SCAN+rVV10 single point, 2 runs (9 atoms): 24 s (36 k-points, spin-polarised) and 29 s (144 k-points) on 4 vCPUs (Intel Xeon).", "r²SCAN+rVV10 single point (9 atoms, 192 k-points): 10 s on 16 vCPUs (Intel Xeon).", "r²SCAN+rVV10 relaxation (9 atoms, 80 k-points, 6 steps): 16 s on 16 vCPUs (Intel Xeon).", "r²SCAN+rVV10 single point with band energies, 2 runs (9 atoms, 96 k-points): 11 s (bands at 34 k-points) and 14 s (bands at 139 k-points) on 16 vCPUs (Intel Xeon).", "r²SCAN+rVV10 single point with band energies (9 atoms, 96 k-points, bands at 10 k-points): 20 s on 4 vCPUs (Intel Xeon).", "Together these used 19 vCPU-minutes."]}}